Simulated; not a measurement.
{"formula": "TaVMo3", "space_group": "Cmcm", "property": "electric field gradients and quadrupole couplings", "method": {"name": "r²SCAN", "program": "dft", "known_error": "In our tests on 74 crystals, 83 quadrupole couplings of various elements lay typically 10% from the measured ones, and within 25% four times in five, though small ones can be far off."}, "notes": ["The gradients are for atoms at rest. Vzz is the tensor's principal value of largest size. A coupling is the size of eQVzz/h, for the isotope's tabulated quadrupole moment Q (Stone, IAEA, INDC(NDS)-0833, 2021). A site's number counts its element's sites in the structure's order.", "Spin–orbit coupling is left out, which can move the gradients at and beside Ta. In our tests it moved some heavy elements' by next to nothing, and Bi's in Bi₂Se₃ by over half."], "caution": "Some of these results are doubtful; see the notes after them.", "values": {"sites": {"Ta": {"Vzz_1e21_V_per_m2": 1.54, "asymmetry": 0.78, "isotope": "181Ta", "quadrupole_coupling_size_MHz": 118, "highest_NQR_line_MHz": 23.7}, "V": {"Vzz_1e21_V_per_m2": -0.82, "asymmetry": 0.13, "Vzz_axis": "along b", "isotope": "51V", "quadrupole_coupling_size_MHz": 1.03, "highest_NQR_line_MHz": 0.22}, "Mo1": {"Vzz_1e21_V_per_m2": 2.3, "asymmetry": 0.31, "isotope": "95Mo", "quadrupole_coupling_size_MHz": 1.22, "highest_NQR_line_MHz": 0.36}, "Mo2": {"Vzz_1e21_V_per_m2": -0.84, "asymmetry": 0.39, "isotope": "95Mo", "quadrupole_coupling_size_MHz": 0.445, "highest_NQR_line_MHz": 0.13}, "Mo3": {"Vzz_1e21_V_per_m2": -1.05, "asymmetry": 0.0, "isotope": "95Mo", "quadrupole_coupling_size_MHz": 0.561, "highest_NQR_line_MHz": 0.168}}}, "structure": {"cell": {"a": 4.431, "b": 15.701, "c": 4.466}, "sites": [["Ta", "4c", 0, 0.0532, 0.25], ["V", "4c", 0, 0.2487, 0.25], ["Mo", "4c", 0, 0.4466, 0.25], ["Mo", "4c", 0, 0.6542, 0.25], ["Mo", "4c", 0, 0.8474, 0.25]], "relaxed_in": "r²SCAN", "starting_structure": "a calculated one from the Alexandria database"}, "ground_state": {"method": "r²SCAN", "program": "dft", "energy_above_hull_meV_per_atom": 50, "magnetic_order": "none"}, "notes_on_the_results": {"notes": ["At V, a coarser mesh of k-points changes the gradient by 7%.", "By Löwdin's projections, V's d orbitals hold 3.86 electrons, and dxy + dx²−y² − (dxz + dyz)/2 − dz² is −0.04, with z along the axis of Vzz. These counts move charge from anions to cations, so they compare only between sites with like neighbours, and to about 0.03 electron. A positive imbalance makes Vzz more positive, but uneven p orbitals, which aren't counted, often outweigh it.", "At Ta, Mo1, Mo2 and Mo3, a coarser mesh of k-points may change the gradient by up to a quarter, or by 0.04 × 10²¹ V/m² where it is small."]}, "run_times": {"this_property": ["r²SCAN single point with electric field gradients, 2 runs (10 atoms): 14 s (1,120 k-points) and 29 s (2,688 k-points) on 16 vCPUs (AMD EPYC).", "r²SCAN single point (10 atoms, 576 k-points): 41 s on 4 vCPUs (AMD EPYC).", "Together these used 14 vCPU-minutes."]}}